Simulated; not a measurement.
{"formula": "K2CdO2", "space_group": "Pbcn", "property": "relaxed structure and formation energy", "method": {"name": "r²SCAN", "program": "dft", "known_error": "On oxides and halides in our tests, it missed measured formation enthalpies by 0.07 eV per atom and volumes by 1% on average. Its competing phases and elements may have used any of our builds. Put on one zero, their energies agreed within 0.13 meV per atom in nine of ten, but about one magnetic run in fifty ended in another state."}, "notes": ["A learned potential took the relaxation's first steps, and DFT finished it. No distortion of lower symmetry was looked for, except any that an order of spins or orbitals brings, so the crystal may be unstable against one.", "The hull is built from a list of measured and predicted phases of these elements, in the same method. Most of those were relaxed by a learned potential and then loosely by DFT, which in a few left the potential's cell as it was.", "The formation energy is relative to bcc K, hcp Cd and O₂ molecules.", "The gap of an oxide of Zn, Cd, In or tetravalent Sn in r²SCAN is often half the real one."], "values": {"formation_energy_eV_per_atom": -1.298, "energy_above_hull_meV_per_atom": 0, "cohesive_energy_eV_per_atom": 2.99, "band_gap_eV": 1.83, "gap_is_direct": false, "least_direct_gap_eV": 1.88, "density_g_per_cm3": 3.88, "volume_Å3_per_atom": 19.07, "magnetic_order": "none", "dimensions_of_bonding": 3, "is_polar": false, "nearest_neighbours_Å": {"Cd–O": 2.19, "K–O": 2.65}, "neighbours": {"K": "4 O at 2.65 to 2.87 Å [KO₄, with angles of 77 to 132°]", "Cd": "4 O (2 at 2.19 and 2 at 2.27 Å) [CdO₄, with angles of 91, 99, 125 and 126°]", "O": "2 Cd at 2.19 and 2.27 Å (89° apart) and 4 K at 2.65 to 2.87 Å"}, "shortest_distances_of_other_pairs_Å": {"Cd–Cd": 3.14, "K–Cd": 3.23, "K–K": 3.34}, "lowest_mixture_of_other_formulas": [{"formula": "K2Cd2O3", "space_group": "P2_1/c", "share_of_atoms": 0.56, "formation_energy_eV_per_atom": -1.286, "structure_is_from": "the Materials Project"}, {"formula": "K6CdO4", "space_group": "P6_3mc", "share_of_atoms": 0.44, "formation_energy_eV_per_atom": -1.262, "structure_is_from": "the Materials Project"}], "energy_above_that_mixture_meV_per_atom": -22}, "measured": ["Measured at an unlisted temperature: a = 10.089 Å, b = 6.186 Å and c = 6.152 Å (Vielhaber and Hoppe, Zeitschrift für anorganische und allgemeine Chemie 392, 209, 1972; COD 1539497). The relaxed volume is 0.6% smaller. In the measured cell, the relaxed fractional coordinates put every atom within 0.04 Å of its measured place.", "Measured: volume 19.20 Å³/atom (diffraction)."], "structure": {"cell": {"a": 9.974, "b": 6.173, "c": 6.196}, "sites": [["K", "8d", 0.1554, 0.102, 0.1087], ["Cd", "4c", 0, 0.5388, 0.25], ["O", "8d", 0.0992, 0.3003, 0.4794]], "relaxed_in": "r²SCAN", "before_relaxation": {"source": "a measured one from the Crystallography Open Database", "space_group": "Pbcn", "cell": {"a": 10.089, "b": 6.186, "c": 6.152}, "sites": [["K", "8d", 0.1554, 0.1033, 0.109], ["Cd", "4c", 0, 0.5329, 0.25], ["O", "8d", 0.1003, 0.3017, 0.4784]]}}, "notes_on_the_results": {"notes": ["Through its 4 O, Cd shares edges with 2 Cd. That count leaves out K.", "Learned potentials relaxed some other structures of this formula and put them higher, and DFT didn't calculate them, so one may still be lower. The nearest are in space groups Ibam and I4/mmm, and are estimated to lie about 25 and 60 meV per atom higher.", "The relaxed crystal is itself among the listed phases, one from the Materials Project, and the Materials Project or the COD lists a sample in its space group.", "No moments survive from a start with parallel spins.", "The band gap is indirect, from the zone-boundary point k = (0.5, 0.5, 0) to Γ. The least direct gap lies at Γ. Here k is in the reciprocal axes of the conventional cell."]}, "run_times": {"relaxation_and_ground_state": ["r²SCAN single point, 2 runs (20 atoms): 20 s (100 k-points) and 47 s (24 k-points, spin-polarised) on 4 vCPUs (Intel Xeon).", "r²SCAN relaxation (20 atoms, 24 k-points, 4 steps): 30 s on 4 vCPUs (Intel Xeon).", "r²SCAN single point with band energies (20 atoms, 24 k-points, bands at 66 k-points): 9 s on 16 vCPUs (AMD EPYC).", "r²SCAN single point with band energies (20 atoms, 24 k-points, bands at 18 k-points): 8 s on 4 vCPUs (AMD EPYC 9R45).", "Together these used 9.4 vCPU-minutes."]}}